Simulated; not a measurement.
{"title": "Ligand exchange on a hydrogen-ended face, on Si(100)-(2×1), with one H on each dimer atom: SbCl₃ binds at Si–H and loses Cl as HCl", "sort": "ligand exchange on a hydrogen-ended face", "process": "Steps of this sort occur in a precursor's half-cycle of atomic layer deposition. These molecules and this surface are one of many combinations that were calculated for comparison, and need not be a working process.", "equation": "Si–H* + SbCl₃ → Si–SbCl₂* + HCl", "notation": "A star marks what is bound to the surface.", "surface": "Si(100)-(2×1), with one H on each dimer atom", "molecules": ["SbCl₃, antimony trichloride", "HCl, hydrogen chloride"], "series": [{"series": "on several surfaces: SbCl₃ binds at X–H and loses Cl as HCl", "what_changes": "the surface", "here": "Si(100)-(2×1), with one H on each dimer atom"}, {"series": "on Si(100)-(2×1), with one H on each dimer atom: MCl₃ binds at Si–H and loses Cl as HCl", "what_changes": "the central atom M", "here": "Sb"}, {"series": "on Si(100)-(2×1), with one H on each dimer atom: SbL₃ binds at Si–H and loses L as HL", "what_changes": "the ligand L", "here": "Cl"}], "method": {"slab": "The slab was cut from the bulk crystal, with 7 atomic layers and an H-capped back. The lowest 2 layers and their H are held. The cell has r²SCAN+rVV10's own lattice constants. This is the flat monohydride, whereas a wafer that was last cleaned in HF is rougher and richer in H. For this record DFT relaxed all but the 32 held atoms of the slab's 80 (Si₅₆H₂₄), in a periodic cell of 10.87 by 10.87 Å at 90° (1.18 nm²) that is 27.5 Å high.", "dft": "Plane-wave PAW DFT in our DFT code, with a cutoff of 510 eV (around which the plane waves fade out), a 2×2 mesh of k-points shifted from Γ by 0.5 and 0.5 of a step, Gaussian smearing of 0.01 eV and a dipole correction. Each gas is one molecule in a box, at the same cutoff. Structures were converged on r²SCAN+rVV10's own forces, to 0.03 eV/Å unless a doubt says otherwise, by our optimiser, in which a learned potential only chooses the next point. Each energy is then a single point with a search for lower electronic states, magnetic ones included. The values in HSE06-D3(BJ), rev-vdW-DF2, RPBE and ωB97M-V are such single points on r²SCAN+rVV10's structures, and not those methods' own minima or saddles. RPBE has no dispersion term, so can put a state that dispersion binds, as it does a large adsorbed molecule, far too high.", "search": "Paths were searched with the potential PET-MAD (PET-MAD-S 1.6, learned from r²SCAN without spin), with D3(BJ) added. From 2 choices of reacting atoms it relaxed 197 poses with the bonds half made, tried to climb from 10 of them to saddles, and drove the bonds from 20 other starts, and found 27 paths, repeats included. A second learned potential made 71 further searches for saddles and relaxed 200 poses of the adsorbed gas. 7 of the lowest paths were then tried in DFT. The record gives one that runs downhill from the gas if there is one, and otherwise the lowest, preferring those without side reactions. Each saddle has a negative curvature in DFT, and was followed down on both sides. A lower path, or another reaction altogether, may exist. Any barrier between the gas and the path's start wasn't searched for in DFT.", "clusters": "A value “on a cluster” is the slab's in ωB97M-V, plus the named method's less ωB97M-V's on H10Cl3SbSi4, which is cut from each structure around the reacting atoms, with H on its 8 cut bonds. A gas is its own cluster. Those runs are our DFT code's, all-electron and scalar-relativistic, with the functionals in x2c-TZVPPall with added diffuse functions, and with no counterpoise correction. CCSD(T) is on restricted Hartree–Fock orbitals, with a frozen core and frozen natural orbitals, in x2c-TZVPPall, and MP2 adds the step to x2c-QZVPPall with diffuse functions, without extrapolating. Whatever the cluster leaves out, such as most of a molecule's binding by dispersion, stays the hybrid's.", "zero_point_terms": "They are harmonic, from the vibrations of 10 atoms at and around the reacting bonds, with all the others held. Each is for r²SCAN+rVV10's own states, and needn't suit a method whose value is between others.", "warnings": "The optimiser's points go through the program's interface for dynamics, which can warn of a trajectory's energy whenever the search jumps to an unrelated structure. A real change of electronic state at a given structure shows against its single point, and is then listed as a doubt."}, "known_errors": ["This sort of step hasn't been checked against measurements. Where 17 of our saddles' energies from the gas were set against experiments, mostly for small molecules on silicon and metals, r²SCAN+rVV10 was off by 0.38 eV on average (70% of their mean size), and too low in 16. On the same structures the error was 0.30 eV (55%) in rev-vdW-DF2, 0.28 eV (51%) in RPBE.", "In 97 random steps of this kind, searched with one potential, a second search with twice the tries found a path more than 0.1 eV lower, or one with no barrier, in 16, where barriers averaged 0.9 eV. Three slower ones hadn't ended, and neither search can find a mechanism that wasn't among its routes.", "On our structures, mostly of non-metals, VASP's single points repeated 133 of r²SCAN+rVV10's barriers to 0.008 eV on average (1% of their mean size), and 159 reaction energies to 0.012 eV (1%). A finer k-mesh moved such values by under 0.01 eV on average (under 1%), and by 0.17 eV at most.", "Energies are electronic ones, extrapolated to no smearing, with no zero-point, thermal or entropy terms and no spin–orbit coupling. They hold for this slab and coverage, and the slab's size wasn't varied for this case."], "doubts": ["Some of these results are doubtful; see the notes after them."], "reacting_bonds": {"site_and_mechanism": "at a SiH bonded to three Si, with that group's own hydrogen", "bonds_to_form": ["H79–Cl82", "Sb81–Si55"], "bonds_to_break": ["Si55–H79"], "bonds_free_to_break_or_stay": ["Sb81–Cl82"]}, "outcome": "One saddle was found on the path.", "values": [{"quantity": "barrier", "definition": "The energy of the saddle less that of the adsorbed complex. The path itself starts 0.11 eV above the latter, and no barrier between those two was calculated.", "eV": null}, {"quantity": "saddle's energy from the gas", "definition": "The energy of the saddle less that of the reactants apart. It's negative where the saddle lies below the gas's level.", "eV": null}, {"quantity": "reverse barrier", "definition": "The energy of the saddle less that of the path's end.", "eV": null}, {"quantity": "largest rise", "definition": "Each method's own largest rise from one state to a later one, between the reactants and the products, among the states that it calculated. In r²SCAN+rVV10 it's from the adsorbed complex to the saddle.", "eV": null}, {"quantity": "adsorption energy", "definition": "The energy of the adsorbed complex less that of the reactants apart. It's negative where the gas binds, before it reacts. Only places near the reacting sites were searched.", "eV": {"r²SCAN+rVV10": -0.41, "CCSD(T) on a cluster": -0.49, "HSE06-D3(BJ)": -0.66, "rev-vdW-DF2": -0.39, "RPBE": 0.3, "ωB97M-V": -0.5}, "agreement": "The slab's 4 methods with dispersion agree on the sign, and span 0.27 eV, or 66% of r²SCAN+rVV10's value. RPBE, without dispersion, has the opposite sign to r²SCAN+rVV10.", "zero_point_term_to_add_eV": {"r²SCAN+rVV10": 0.01}}, {"quantity": "reaction energy", "definition": "The energy of the products apart less that of the reactants apart. It's negative where the step releases energy. The surface after was relaxed from this path's end, and may not be in its lowest form.", "eV": {"r²SCAN+rVV10": 0.09, "CCSD(T) on a cluster": -0.1, "HSE06-D3(BJ)": -0.25, "rev-vdW-DF2": 0.07, "RPBE": 0.74, "ωB97M-V": -0.05}, "agreement": "The slab's 4 methods with dispersion disagree on the sign, and span 0.34 eV. RPBE, without dispersion, has the same sign as r²SCAN+rVV10. CCSD(T) on a cluster has the opposite sign to r²SCAN+rVV10.", "zero_point_term_to_add_eV": {"r²SCAN+rVV10": -0.03}}, {"quantity": "reaction energy before anything leaves", "definition": "The energy of the path's end less that of the reactants apart.", "eV": {"r²SCAN+rVV10": -0.01, "CCSD(T) on a cluster": -0.12, "HSE06-D3(BJ)": -0.35, "rev-vdW-DF2": -0.01, "RPBE": 0.87, "ωB97M-V": -0.09}, "agreement": "The slab's 4 methods with dispersion agree on the sign, and span 0.34 eV.", "zero_point_term_to_add_eV": {"r²SCAN+rVV10": 0.01}}, {"quantity": "desorption energy of what leaves", "definition": "The energy of the products apart less that of the path's end. It includes the surface's relaxation afterwards, and no barrier to it was searched for.", "eV": {"r²SCAN+rVV10": 0.1, "CCSD(T) on a cluster": 0.02, "HSE06-D3(BJ)": 0.1, "rev-vdW-DF2": 0.08, "RPBE": -0.13, "ωB97M-V": 0.03}, "agreement": "The slab's 4 methods with dispersion agree on the sign, and span 0.07 eV. RPBE, without dispersion, has the opposite sign to r²SCAN+rVV10.", "zero_point_term_to_add_eV": {"r²SCAN+rVV10": -0.04}}], "notes": ["A separate search over sites and conformers found no product of this equation alone that lies more than 0.05 eV below this path's.", "No rate is given, since the barrier or the vibrations that were calculated don't support one."], "states": {"about": "All of these are r²SCAN+rVV10's, unless a key names another method. An atom's number is its place in the cell, and a bonded neighbour is any atom within about 1.3 times the sum of the covalent radii, which at a saddle can be a mere contact. Energies count from the surface before the step, with any arriving gas far away. An imaginary wavenumber is from DFT's curvature along a direction that the optimiser's model gave, so its size is a lower limit. Stiff vibrations are the harmonic ones above 1300 cm⁻¹, of the atoms around the reacting bonds alone. Bader's charges are left out where their basins were doubtful, and on a slab with covalent bonds between like atoms, where their signs can mislead. Löwdin's are on another scale, and are too positive by the electrons that their orbitals miss, as their mean shows. A slab's gap and edges are those of the whole thin slab at its k-points, surface states and underside included, so they aren't the material's own. Those points omit Γ, so they can overstate even the slab's gap, and serve only to compare states. Where a molecule has no bound empty level, its LUMO is a state of its box. The dipole is the whole cell's, and is positive where its positive end is on top.", "in_order": [{"state": "the surface before the step", "is": "a minimum", "lengths_Å": {"Si55–H79": 1.49}, "stiff_vibrations_per_cm": [2155, 2161], "bonded_neighbours_Å": {"Si55": "H79 1.49, Si42 2.36, Si47 2.36, Si54 2.41", "H79": "Si55 1.49"}, "loewdin_charges_e": {"Si55": 0.15, "H79": -0.04, "mean of all atoms": 0.04}, "gap_eV": {"r²SCAN+rVV10": 1.69, "HSE06-D3(BJ)": 2.12}, "band_edges_from_the_vacuum_eV": {"r²SCAN+rVV10": {"highest_filled": -5.24, "lowest_empty": -3.56}, "HSE06-D3(BJ)": {"highest_filled": -5.49, "lowest_empty": -3.37}}, "dipole_e_Å": 0.04}, {"state": "the arriving gas", "is": "a molecule of SbCl₃", "lengths_Å": {"Sb81–Cl82": 2.34}, "bonded_neighbours_Å": {"Sb81": "Cl84 2.34, Cl83 2.34, Cl82 2.34", "Cl82": "Sb81 2.34"}, "loewdin_charges_e": {"Sb81": 1.09, "Cl82": -0.29, "mean of all atoms": 0.05}, "homo_lumo_gap_eV": {"r²SCAN+rVV10": 5.18, "HSE06-D3(BJ)": 5.82}}, {"state": "the adsorbed complex", "is": "a minimum off the path, the lowest that was found with the gas whole, which may lie at another site", "energy_eV": -0.41, "lengths_Å": {"Sb81–Cl82": 2.35, "Sb81–H79": 2.73, "Sb81–H76": 2.73}, "stiff_vibrations_per_cm": [2155, 2168], "bonded_neighbours_Å": {"H76": "Si52 1.49", "H79": "Si55 1.49", "Sb81": "Cl84 2.35, Cl82 2.35, Cl83 2.36", "Cl82": "Sb81 2.35"}, "loewdin_charges_e": {"H76": -0.07, "H79": -0.07, "Sb81": 1.06, "Cl82": -0.3, "mean of all atoms": 0.04}, "gap_eV": {"r²SCAN+rVV10": 1.68, "HSE06-D3(BJ)": 2.12}, "dipole_e_Å": -0.47}, {"state": "the path's start", "is": "a minimum", "energy_eV": -0.31, "lengths_Å": {"H79–Cl82": 3.11, "Sb81–Si55": 3.89, "Si55–H79": 1.5, "Sb81–Cl82": 2.35}}, {"state": "the saddle", "is": "a saddle", "energy_eV": 1.44, "lengths_Å": {"H79–Cl82": 1.51, "Sb81–Si55": 2.91, "Si55–H79": 1.87, "Sb81–Cl82": 2.88}, "angles_deg": {"Si55–H79–Cl82": 177, "Sb81–Cl82–H79": 56, "H79–Si55–Sb81": 54, "Cl82–Sb81–Si55": 71}, "imaginary_wavenumber_per_cm": 664, "stiff_vibrations_per_cm": [2117], "bonded_neighbours_Å": {"Si55": "H79 1.87, Si47 2.36, Si42 2.37, Si54 2.41, Sb81 2.91", "H79": "Cl82 1.51, Si55 1.87", "Sb81": "Cl83 2.34, Cl84 2.39, Cl82 2.88, Si55 2.91", "Cl82": "H79 1.51, Sb81 2.88"}, "loewdin_charges_e": {"Si55": -0.08, "H79": 0.14, "Sb81": 1.0, "Cl82": -0.27, "mean of all atoms": 0.04}, "gap_eV": {"r²SCAN+rVV10": 1.32, "HSE06-D3(BJ)": 1.77}, "dipole_e_Å": -0.35}, {"state": "the path's end", "is": "a minimum", "energy_eV": -0.01, "lengths_Å": {"H79–Cl82": 1.3, "Sb81–Si55": 2.6, "Si55–H79": 3.86, "Sb81–Cl82": 4.32}, "stiff_vibrations_per_cm": [2125, 2646], "bonded_neighbours_Å": {"Si55": "Si47 2.36, Si42 2.36, Si54 2.40, Sb81 2.60", "H79": "Cl82 1.30", "Sb81": "Cl84 2.37, Cl83 2.40, Si55 2.60", "Cl82": "H79 1.30"}, "loewdin_charges_e": {"Si55": -0.02, "H79": 0.24, "Sb81": 0.78, "Cl82": -0.21, "mean of all atoms": 0.04}, "gap_eV": {"r²SCAN+rVV10": 1.67, "HSE06-D3(BJ)": 2.1}, "dipole_e_Å": -0.2}, {"state": "the surface after the step", "is": "a minimum", "lengths_Å": {"Sb81–Si55": 2.63}, "stiff_vibrations_per_cm": [2144], "bonded_neighbours_Å": {"Si55": "Si42 2.35, Si47 2.35, Si54 2.41, Sb81 2.63", "Sb81": "Cl84 2.37, Cl83 2.38, Si55 2.63"}, "loewdin_charges_e": {"Si55": -0.02, "Sb81": 0.76, "mean of all atoms": 0.04}, "gap_eV": {"r²SCAN+rVV10": 1.67, "HSE06-D3(BJ)": 2.1}, "band_edges_from_the_vacuum_eV": {"r²SCAN+rVV10": {"highest_filled": -5.22, "lowest_empty": -3.56}, "HSE06-D3(BJ)": {"highest_filled": -5.47, "lowest_empty": -3.37}}, "dipole_e_Å": 0.06}, {"state": "the leaving gas", "is": "a molecule of HCl", "lengths_Å": {"H79–Cl82": 1.28}, "stiff_vibrations_per_cm": [2973], "bonded_neighbours_Å": {"H79": "Cl82 1.28", "Cl82": "H79 1.28"}, "loewdin_charges_e": {"H79": 0.28, "Cl82": -0.19, "mean of all atoms": 0.05}, "homo_lumo_gap_eV": {"r²SCAN+rVV10": 7.77, "HSE06-D3(BJ)": 8.29}}]}, "structures": {"about": "Positions in Å of the reacting groups and the atoms that hold them, with the vacuum along +z. The slab is periodic in its plane, so two bonded atoms may be printed a cell apart. The minima and saddles are r²SCAN+rVV10's.", "the path's start": "Si42 6.86 9.43 13.73; Si47 9.60 12.16 13.71; Si54 10.37 8.66 14.93; Si55 8.67 10.37 14.92; H79 8.28 10.80 16.30; Sb81 9.55 10.04 18.69; Cl82 7.87 11.57 19.28; Cl83 8.14 8.23 18.18; Cl84 10.10 9.34 20.86", "the saddle": "Si42 6.87 9.42 13.72; Si47 9.59 12.15 13.73; Si54 10.39 8.66 14.89; Si55 8.67 10.35 14.94; H79 7.51 10.94 16.28; Sb81 9.28 10.45 17.79; Cl82 6.63 11.49 17.37; Cl83 8.31 8.34 18.11; Cl84 8.83 11.29 19.98", "the path's end": "Si42 6.84 9.43 13.79; Si47 9.60 12.15 13.68; Si54 10.39 8.64 14.88; Si55 8.71 10.35 14.91; H79 6.01 10.20 17.66; Sb81 9.22 11.03 17.37; Cl82 4.92 10.67 17.12; Cl83 7.86 9.36 18.44; Cl84 7.80 12.90 17.60"}, "notes_on_the_results": {"doubts": ["Another proposed path, which might be lower, came to nothing in DFT. It reacted in another way first."]}, "run_times": ["search for the step's paths with the learned potential PET-MAD and D3(BJ) (84 atoms): 1,837 s on 16 vCPUs (AMD EPYC).", "first guesses at the step's saddles with the learned potential PET-MAD and D3(BJ) (84 atoms): 172 s on 16 vCPUs (AMD EPYC).", "searches for saddles and their ends with a learned potential, and not DFT, 2 runs (84 atoms): 6 to 95 s each on one shared H100.", "relaxations with a learned potential, and not DFT, 2 runs (82 to 84 atoms): 24 to 32 s each on one shared H100.", "checks of the proposed structures with the learned potential PET-MAD and D3(BJ), 2 runs (84 atoms): 21 to 27 s each on 8 vCPUs (Intel Xeon).", "r²SCAN+rVV10 relaxation in our DFT code, with the learned potential PET-MAD choosing the steps, 10 runs (80 to 84 atoms): 26 to 265 s each on 16 vCPUs (AMD EPYC, Intel Xeon).", "r²SCAN+rVV10 single point in our DFT code, with a search for lower electronic states, 13 runs (80 to 84 atoms): 50 to 177 s each on 16 vCPUs (AMD EPYC, AMD EPYC 9755, Intel Xeon).", "r²SCAN+rVV10 relaxation of a molecule in our DFT code, with the learned potential PET-MAD choosing the steps, 2 runs (2 to 4 atoms): 16 to 18 s each on 8 vCPUs (AMD EPYC).", "r²SCAN+rVV10 single point of a molecule in our DFT code, with a search for lower electronic states, 2 runs (2 to 4 atoms): 19 to 56 s each on 8 vCPUs (AMD EPYC 9755, Intel Xeon).", "r²SCAN+rVV10 search for saddles and their ends in our DFT code, with the learned potential PET-MAD choosing the steps (84 atoms): 2,287 s on 16 vCPUs (AMD EPYC).", "search for the lowest product with the learned potential PET-MAD and D3(BJ) (84 atoms): 149 s on 16 vCPUs (AMD EPYC).", "rev-vdW-DF2 single point of a molecule in our DFT code, with a search for lower electronic states, 2 runs (2 to 4 atoms): 16 to 33 s each on 8 vCPUs (AMD EPYC, Intel Xeon).", "RPBE single point of a molecule in our DFT code, with a search for lower electronic states, 2 runs (2 to 4 atoms): 20 to 26 s each on 8 vCPUs (Intel Xeon).", "HSE06-D3(BJ) single point of a molecule in our DFT code, with a search for lower electronic states, 2 runs (2 to 4 atoms): 20 to 34 s each on 8 vCPUs (AMD EPYC, Intel Xeon).", "ωB97M-V single point of a molecule in our DFT code, with a search for lower electronic states, 2 runs (2 to 4 atoms): 33 to 44 s each on 8 vCPUs (AMD EPYC).", "rev-vdW-DF2 single point in our DFT code, with a search for lower electronic states (80 atoms): 31 s on 16 vCPUs (AMD EPYC).", "RPBE single point in our DFT code, with a search for lower electronic states (80 atoms): 25 s on 16 vCPUs (AMD EPYC).", "HSE06-D3(BJ) single point in our DFT code, with a search for lower electronic states (80 atoms): 15 s on one H200.", "ωB97M-V single point in our DFT code, with a search for lower electronic states (80 atoms): 31 s on one H200.", "rev-vdW-DF2 single points on 4 structures in our DFT code, with a search for lower electronic states (84 atoms): 158 s on 16 vCPUs (AMD EPYC).", "RPBE single points on 4 structures in our DFT code, with a search for lower electronic states (84 atoms): 123 s on 16 vCPUs (AMD EPYC).", "HSE06-D3(BJ) single points on 4 structures in our DFT code, with a search for lower electronic states (84 atoms): 975 s on 16 vCPUs (AMD EPYC).", "ωB97M-V single points on 4 structures in our DFT code, with a search for lower electronic states (84 atoms): 4,320 s on 16 vCPUs (AMD EPYC).", "r²SCAN+rVV10 force constants by finite differences in our DFT code, 5 runs (80 to 84 atoms): 186 to 502 s each on 16 vCPUs (AMD EPYC).", "r²SCAN+rVV10 force constants by finite differences in our DFT code, 2 runs (2 to 4 atoms): 28 to 66 s each on 8 vCPUs (AMD EPYC).", "single points of a molecule or a capped cluster in HSE06-D3(BJ), ωB97M-V, r²SCAN+rVV10, in a triple-zeta basis, in our DFT code, 7 runs (2 to 18 atoms): 7 to 68 s each on 8 vCPUs (AMD EPYC, AMD EPYC 9755, Intel Xeon).", "CCSD(T) of a molecule or a capped cluster in a triple-zeta basis, with MP2 in a quadruple-zeta one, in our DFT code, 3 runs (2 to 14 atoms): 4 to 50 s each on 8 vCPUs (AMD EPYC, AMD EPYC 9755, Intel Xeon).", "CCSD(T) of a molecule or a capped cluster in a triple-zeta basis, with MP2 in a quadruple-zeta one, in our DFT code, 4 runs (16 to 18 atoms): 70 to 257 s each on 16 vCPUs (AMD EPYC, Intel Xeon)."]}